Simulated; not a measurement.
{"material": "Re(0001) on In₂O₃(0001) (corundum structure)", "family": "metal films on oxides and halides", "design": {"metal": "Re(0001)", "substrate": "rh-In2O3(0001)"}, "interface": "Re(0001) on In₂O₃(0001) (corundum structure)", "metal_structure": "hcp", "model": "A clean film on a clean face, at 0 K. It is strained to a common cell with at least six of its atoms to a layer, and never to a smaller one or a multiple of that, even where the two lattices match, so it usually meets the face at many different sites. The work of adhesion is the work to part them, or twice the metal's surface energy if that is less. The contact angle follows from it by the Young–Dupré equation.", "method": "r²SCAN+rVV10 with PAW at 450 eV, in the DFT code. The learned potential PET-MAD searched for the face's reconstruction and the film's placing, and DFT relaxed the lowest that it found, with the ceramic's lower half held and the film's outer layers rigid. There is no dipole correction. Each material's crystal and surface energy, and an insulator's band edges, were calculated once beforehand, and aren't among this design's timed runs.", "check_against_measurements": {"summary": "The work of adhesion was compared with published wetting, mostly read at second hand (Harding 1970, Ogino 1973, Li 1992, Gladkikh 2015, and others). Nearly all is of liquid drops, whose works were divided by 0.78, the median ratio of the liquids' measured tensions to the calculated surface energies. On 46 pairs, changes were 0.73 J/m² off, against 0.84 for predicting none, but changes of substrate alone were no better than predicting none, and Fe, Co and Ni on silica came out about 1 J/m² too low. So the least change is supported only for a change of metal. A single contact angle, fitted to all pairs, does better, at 0.60. Pairs that reacted in the laboratory were left out, though some are allowed here, such as Ti on MgO. The angle was not scored, and the height and the barrier are unchecked. Three pairs that were found later, on Y₂O₃ and BaTiO₃, were missed by 0.4 to 0.6 J/m², and leave those figures nearly as they are. Only 16 of the listed crystals were compared, so the rest are unchecked, as are films of Sb, Bi and compounds.", "properties": {"work of adhesion": {"bar": "missed, with an error in a change of 0.73 J/m² where at most 0.45 was allowed, and 73% of signs right where 80% were needed", "least_change_taken_as_resolved": "0.8 J/m²"}}, "failed": {"a work of adhesion's change between two substrates": "an error in a change of 0.68 J/m², against a bar of 0.45 and 0.60 for predicting no change"}}, "warnings": ["A barrier below about 1 eV may be no barrier at all, since r²SCAN's Fermi level stops near its own conduction edge, which lies up to 0.8 eV below HSE06's."], "caution": "Some of these results are doubtful; see the notes after them.", "work_of_adhesion_J_per_m2": 1.87, "work_to_part_J_per_m2": 1.87, "work_to_part_before_sides_relax_J_per_m2": 5.18, "work_to_part_by_PET_MAD_J_per_m2": 1.58, "given_back_as_sides_relax_J_per_m2": {"film": 0.98, "ceramic": 2.33}, "contact_angle_degrees": 115, "metal_surface_energy_J_per_m2": 3.21, "ceramic_surface_energy_mean_of_both_faces_J_per_m2": 1.58, "first_layer_above_highest_ceramic_atom_angstrom": 2.17, "first_layer_to_nearest_ceramic_atom": {"Re–In": {"least_angstrom": 2.75, "mean_angstrom": 3.17, "film_atoms": 13, "film_atoms_near_the_least": 6, "near_means_within_angstrom": 0.35}, "Re–O": {"least_angstrom": 1.83, "mean_angstrom": 3.31, "film_atoms": 13, "film_atoms_near_the_least": 3, "near_means_within_angstrom": 0.35}}, "in_the_top_angstrom_of_a_cell_of_the_bare_face": "1 In and 3 O", "area_angstrom2": 78.5, "film_principal_strains": [-0.0406, -0.0406], "angle_as_laid_between_film_shortest_in_plane_bond_and_face_shortest_repeat_degrees": 16.1, "k_mesh": [3, 3, 1], "electron_barrier_with_HSE06_edges_eV": -0.24, "ceramic_HSE06_gap_on_its_mesh_eV": 2.8, "barrier_range_over_the_middle_atoms_eV": 0.69, "barrier_definition": "The bulk's HSE06 conduction edge, lined up on the electrostatic potential at the slab's middle atoms, less the slab's r²SCAN+rVV10 Fermi level. The range is the span of those atoms' line-ups. That span is between single sites of a thin, relaxed slab, and isn't the mean's error. In 173 test designs the innermost atoms alone moved the mean by at most about 0.25 eV.", "bulk_HSE06_and_r2SCAN_edges_seconds_on_16_CPUs": 55, "structure_relaxed_by_PET_MAD": {"cell_angstrom": [[8.246, 4.761, 0.0], [-0.0, 9.522, 0.0], [0.0, 0.0, 28.66]], "elements": ["In", "In", "In", "O", "O", "O", "O", "O", "O", "O", "O", "O", "In", "In", "In", "In", "In", "In", "O", "O", "O", "O", "O", "O", "O", "O", "O", "In", "In", "In", "In", "In", "In", "O", "O", "O", "O", "O", "O", "O", "O", "O", "In", "In", "In", "In", "In", "In", "O", "O", "O", "O", "O", "O", "O", "O", "O", "In", "In", "In", "Re", "Re", "Re", "Re", "Re", "Re", "Re", "Re", "Re", "Re", "Re", "Re", "Re", "Re", "Re", "Re", "Re", "Re", "Re", "Re", "Re", "Re", "Re", "Re", "Re", "Re", "Re", "Re", "Re", "Re", "Re", "Re", "Re", "Re", "Re", "Re", "Re", "Re", "Re", "Re", "Re", "Re", "Re", "Re", "Re", "Re", "Re", "Re", "Re", "Re", "Re", "Re"], "positions_angstrom": [[2.747, 1.589, 5.5], [5.496, 6.35, 5.5], [8.244, 11.11, 5.5], [6.266, 11.215, 5.641], [0.769, 1.693, 5.641], [3.518, 6.454, 5.641], [6.395, 4.583, 5.643], [0.897, 4.583, 5.643], [3.646, 9.344, 5.643], [3.828, 3.248, 5.644], [6.577, 8.009, 5.644], [1.08, 8.009, 5.644], [8.245, 4.762, 6.588], [2.748, 4.762, 6.588], [5.497, 9.523, 6.588], [5.497, 3.174, 7.047], [-0.0, 3.174, 7.047], [2.749, 7.935, 7.047], [4.664, 10.962, 8.082], [7.412, 6.201, 8.082], [1.915, 6.201, 8.082], [1.918, 3.316, 8.079], [4.667, 8.077, 8.079], [7.415, 12.838, 8.079], [4.413, 4.764, 8.082], [7.161, 9.524, 8.082], [1.664, 9.524, 8.082], [2.749, 1.587, 8.978], [5.497, 6.348, 8.978], [-0.0, 6.348, 8.978], [-0.014, -0.013, 9.637], [2.744, 4.78, 9.636], [5.516, 9.515, 9.637], [3.57, 9.654, 10.451], [6.321, 4.89, 10.528], [0.815, 4.94, 10.706], [3.595, 3.025, 10.452], [6.348, 7.793, 10.535], [0.813, 7.76, 10.708], [1.08, 1.602, 10.451], [3.822, 6.36, 10.534], [6.619, 11.108, 10.705], [5.461, 12.716, 11.487], [0.004, 3.134, 11.495], [2.786, 7.954, 11.495], [2.748, 11.105, 11.808], [5.499, 6.346, 12.099], [0.003, 6.349, 12.172], [4.666, 4.605, 12.826], [7.69, 9.481, 13.537], [2.169, 9.487, 13.025], [4.448, 11.411, 13.02], [7.426, 6.483, 12.814], [1.705, 6.673, 13.533], [7.137, 12.426, 13.535], [1.64, 2.9, 13.023], [4.414, 7.94, 12.824], [0.646, 10.551, 14.038], [3.331, 3.668, 14.037], [4.285, 9.562, 14.038], [6.559, 5.228, 16.42], [8.464, 7.071, 16.441], [7.745, 9.403, 15.354], [7.03, 12.418, 15.349], [10.154, 9.131, 16.438], [9.997, 11.523, 15.346], [9.027, 13.747, 16.443], [12.252, 10.77, 16.419], [11.65, 13.319, 16.443], [11.002, 15.876, 16.451], [14.201, 12.59, 16.419], [13.829, 15.229, 16.441], [12.893, 8.197, 16.442], [7.618, 13.606, 18.657], [9.525, 5.972, 18.636], [8.854, 8.601, 18.668], [8.252, 11.115, 17.536], [11.409, 7.825, 18.637], [10.731, 10.421, 18.654], [10.134, 12.891, 18.668], [13.317, 9.655, 18.641], [12.705, 12.221, 18.643], [12.073, 14.788, 18.636], [6.987, 6.71, 18.64], [6.416, 9.319, 18.655], [14.022, 16.615, 18.667], [6.563, 5.256, 20.935], [8.466, 7.087, 20.935], [7.831, 9.651, 20.935], [7.197, 12.214, 20.935], [10.368, 8.918, 20.935], [9.734, 11.482, 20.935], [9.1, 14.045, 20.935], [12.271, 10.749, 20.935], [11.637, 13.313, 20.935], [11.003, 15.876, 20.935], [14.174, 12.58, 20.935], [13.54, 15.144, 20.935], [12.906, 8.186, 20.935], [7.62, 13.679, 23.16], [9.523, 5.989, 23.16], [8.888, 8.552, 23.16], [8.254, 11.116, 23.16], [11.426, 7.82, 23.16], [10.791, 10.383, 23.16], [10.157, 12.947, 23.16], [13.328, 9.651, 23.16], [12.694, 12.214, 23.16], [12.06, 14.778, 23.16], [6.985, 6.721, 23.16], [6.351, 9.284, 23.16], [13.963, 16.609, 23.16]]}, "structure_relaxed_by_DFT": {"cell_angstrom": [[8.246, 4.761, 0.0], [-0.0, 9.522, 0.0], [0.0, 0.0, 28.66]], "elements": ["In", "In", "In", "O", "O", "O", "O", "O", "O", "O", "O", "O", "In", "In", "In", "In", "In", "In", "O", "O", "O", "O", "O", "O", "O", "O", "O", "In", "In", "In", "In", "In", "In", "O", "O", "O", "O", "O", "O", "O", "O", "O", "In", "In", "In", "In", "In", "In", "O", "O", "O", "O", "O", "O", "O", "O", "O", "In", "In", "In", "Re", "Re", "Re", "Re", "Re", "Re", "Re", "Re", "Re", "Re", "Re", "Re", "Re", "Re", "Re", "Re", "Re", "Re", "Re", "Re", "Re", "Re", "Re", "Re", "Re", "Re", "Re", "Re", "Re", "Re", "Re", "Re", "Re", "Re", "Re", "Re", "Re", "Re", "Re", "Re", "Re", "Re", "Re", "Re", "Re", "Re", "Re", "Re", "Re", "Re", "Re", "Re"], "positions_angstrom": [[2.747, 1.589, 5.5], [5.496, 6.35, 5.5], [8.244, 11.11, 5.5], [6.266, 11.215, 5.641], [0.769, 1.693, 5.641], [3.518, 6.454, 5.641], [6.395, 4.583, 5.643], [0.897, 4.583, 5.643], [3.646, 9.344, 5.643], [3.828, 3.248, 5.644], [6.577, 8.009, 5.644], [1.08, 8.009, 5.644], [8.245, 4.762, 6.588], [2.748, 4.762, 6.588], [5.497, 9.523, 6.588], [5.497, 3.174, 7.047], [-0.0, 3.174, 7.047], [2.749, 7.935, 7.047], [4.664, 10.962, 8.082], [7.412, 6.201, 8.082], [1.915, 6.201, 8.082], [1.918, 3.316, 8.079], [4.667, 8.077, 8.079], [7.415, 12.838, 8.079], [4.413, 4.764, 8.082], [7.161, 9.524, 8.082], [1.664, 9.524, 8.082], [2.749, 1.587, 8.978], [5.497, 6.348, 8.978], [0.0, 6.348, 8.978], [-0.015, -0.008, 9.649], [2.75, 4.779, 9.649], [5.513, 9.512, 9.649], [3.563, 9.653, 10.428], [6.308, 4.869, 10.493], [0.825, 4.946, 10.69], [3.602, 3.02, 10.428], [6.374, 7.789, 10.493], [0.803, 7.762, 10.69], [1.082, 1.61, 10.428], [3.812, 6.386, 10.494], [6.621, 11.096, 10.69], [5.469, 12.706, 11.495], [0.007, 3.144, 11.496], [2.773, 7.955, 11.497], [2.75, 11.109, 11.793], [5.498, 6.348, 12.05], [0.002, 6.349, 12.18], [4.584, 4.64, 12.72], [7.663, 9.457, 13.481], [2.185, 9.479, 12.994], [4.445, 11.435, 12.993], [7.434, 6.411, 12.721], [1.727, 6.668, 13.482], [7.112, 12.445, 13.483], [1.621, 2.892, 12.994], [4.478, 7.995, 12.72], [0.615, 10.486, 13.985], [3.279, 3.747, 13.985], [4.36, 9.572, 13.984], [6.558, 5.237, 16.395], [8.469, 7.005, 16.389], [7.74, 9.33, 15.305], [6.964, 12.447, 15.307], [10.14, 9.104, 16.419], [10.05, 11.56, 15.307], [9.048, 13.753, 16.419], [12.256, 10.759, 16.395], [11.701, 13.355, 16.389], [11.001, 15.874, 16.478], [14.188, 12.584, 16.395], [13.814, 15.243, 16.419], [12.831, 8.219, 16.388], [7.616, 13.585, 18.572], [9.521, 5.978, 18.604], [8.826, 8.603, 18.603], [8.252, 11.114, 17.213], [11.416, 7.822, 18.604], [10.711, 10.428, 18.572], [10.139, 12.866, 18.604], [13.295, 9.666, 18.582], [12.723, 12.23, 18.582], [12.065, 14.78, 18.604], [6.983, 6.683, 18.582], [6.429, 9.326, 18.572], [14.036, 16.632, 18.603], [6.56, 5.254, 20.917], [8.463, 7.085, 20.917], [7.829, 9.648, 20.917], [7.195, 12.212, 20.917], [10.366, 8.916, 20.917], [9.732, 11.479, 20.917], [9.098, 14.043, 20.917], [12.269, 10.747, 20.917], [11.635, 13.31, 20.917], [11.001, 15.874, 20.917], [14.172, 12.578, 20.917], [13.538, 15.142, 20.917], [12.904, 8.184, 20.917], [7.618, 13.677, 23.142], [9.521, 5.986, 23.142], [8.886, 8.55, 23.142], [8.252, 11.113, 23.142], [11.424, 7.817, 23.142], [10.789, 10.381, 23.142], [10.155, 12.944, 23.142], [13.326, 9.648, 23.142], [12.692, 12.212, 23.142], [12.058, 14.775, 23.142], [6.983, 6.719, 23.142], [6.349, 9.282, 23.142], [13.961, 16.606, 23.142]]}, "notes_on_the_results": {"known_limit": "The work to part is the strained film's, while the metal's surface energy is the unstrained one. The contact angle, the cap on the work of adhesion and any interface energy therefore mix the two, and may be biased where the strain changes the film's area by over 5%, as it does in this cell. The size of that bias wasn't calculated. The size of a negative barrier is unsure. Such a value says only that this method finds no barrier, with r²SCAN+rVV10's Fermi level above even HSE06's bulk conduction edge. Electrons can then enter the ceramic and bend its bands over 1 to 3 nm, so the value depends on the depth at which it's read, which here is the middle of a thin slab. On TiO₂ and titanates, and less so on NaTaO₃ and WO₃, a negative value may come more from the line-up than from bending, as it depends on which atoms place the edge. Which atoms place the edge correctly wasn't established.", "warnings": ["The ceramic's top, from which the height is taken, is at its highest In, and 0.91 Å above the bare face's. Of the atoms in its outer 1 Å, 4 of 4 In have risen by 0.15 to 0.92 Å, 3 of 9 O have risen by 0.52 to 0.53 Å and 3 of 9 O have sunk by 0.24 Å. The rest have kept their heights within 0.1 Å."]}, "run_times": ["search of a film's placings with PET-MAD (112 atoms): 154 s on 16 vCPUs (AMD EPYC).", "r²SCAN+rVV10 relaxation of a slab, 6 runs (52 to 112 atoms): 38 to 1,244 s each on 16 vCPUs (AMD EPYC, Intel Xeon).", "r²SCAN+rVV10 levels of a slab (112 atoms): 61 s on 16 vCPUs (AMD EPYC)."]}